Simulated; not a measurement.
{"compound": "Ti(C13H15)(C7H7)", "formula": "C20H22Ti", "g_per_mol": 310.3, "ligands_with_charges_guessed_from_their_bond_lengths": {"C13H15": "CC(C)(C)[c-]1ccc2ccccc21, bound by 5 C in the start", "C7H7": "C1=CC=C[CH-]C=C1, bound by 7 C in the start"}, "crystal": "This packing is hypothetical. The start is the measured structure of Zr(C13H15)(C7H7) (at 150 K, Bauer et al., 2014, doi:10.1039/c4dt01581a; COD 7032574), with its Zr replaced by Ti. A real crystal of the compound, if there is one, may pack or join in another way, which would probably make it less volatile. As it's used here, it's in P2_1/c and is made of molecules, with 4 C20H22Ti in a primitive cell.", "method": "Plane-wave PAW DFT in VASP 6.6.1, at 520 eV, without spin–orbit coupling. rev-vdW-DF2 relaxed the crystal, with its cell and in its starting symmetry unless a mode at Γ proved clearly unstable, and the free molecule. r²SCAN-D4, r²SCAN+rVV10 and, in all but the dearest crystals, PBE0-D4 are single points on those structures. The compound is taken to stay this crystal and to evaporate whole: melting, other crystal forms, the loss of a ligand and decomposition weren't calculated, so a value doesn't show that it can be sublimed. Each molecule is in a cube that keeps it over 9 Å from its images, with a dipole correction. The crystal's k-mesh is 2×2×2 for its energies, in a primitive cell of 11.1×11.5×12.1 Å, and repeats over at least 10.5 Å for its relaxation. PBE0's exact exchange is cut off at 7 Å in both phases. No larger or smaller molecule was tried in the vapour. Its vibrations weren't calculated, so it has no vapour pressure, and the crystal's stability is untested.", "known_errors": ["In a check against measurements, rev-vdW-DF2 met our marks for enthalpies and temperatures, but missed our mark for changes between like compounds. They're mostly halides, carbonyls, cyclopentadienyls and β-diketonates, with no amide or alkoxide. Some vibrations, single points and gases' shapes were redone after its first scores.", "On 69 measured crystals the enthalpy's mean error was 13% in rev-vdW-DF2, 13% in r²SCAN-D4, 19% in r²SCAN+rVV10 and 11% in PBE0-D4, with biases of +8%, +3%, +17% and +3%. Part of that is the measurements', as two of one compound differ by 13% on average, in the 39 that have several. In rev-vdW-DF2 the change between 92 like pairs was off by 14 kJ/mol (81% of its mean size), with the right sign in 40 of the 53 changes of 10 kJ/mol or more.", "On 29, the kelvins at which a measured pressure is reached were off by 8%, 12%, 8% and 12%, in that order of methods, and the pressures by a mean 1.0, 1.6, 1.0 and 1.7 powers of ten. For the 16 metal-organics, hypothetical packings included, log10 of the calculated pressure over the measured one averaged +1.2, +1.9, +0.1 and +2.4, and 9 M(acac)3's entropies of sublimation were 12 to 20% too high, which r²SCAN+rVV10's high enthalpies offset.", "Hypothetical packings were off by 24% in 25 enthalpies and 15% in 6 temperatures, in rev-vdW-DF2. The worst temperature, ZrBr4's, was off by -44%.", "A second DFT program, our DFT code, repeated 44 early crystals' static energies on the same structures. It differed by a mean 1.5% in r²SCAN+rVV10, but was always lower in rev-vdW-DF2: by 4 to 7% for compounds with carbon, and by up to 18% for halides.", "In small crystals, 680 eV (six tested) or finer grids (five) moved the static energies by 0.6% at most. Another 3 Å on the least vacuum and the mesh's least repeat (eleven) moved them by up to 0.3%, or 2% in SbI3. A larger cell for the vibrations moved six crystals' entropies by up to 1.6%, and their lowest optical modes by up to 7%, but in 39 whose first cell had forces of over 0.04 eV/Å it moved the entropy by up to 6%, and in 17 of those a low mode by 10 to 58%. ", "For a random 30 early molecules of over 35 atoms, a longer search of the gas's shapes, from another seed, gained at most 0.6 kJ/mol (0.3% of the static energy). "], "spin": {"net_unpaired_electrons": "0", "about": "The lowest that was found in r²SCAN, for the molecule relaxed in each of its lower spins. It's held in both phases, with the crystal's molecules parallel.", "others_in_kJ_per_mol_above_it": {"2": 84}}, "sublimation": [{"change": "Ti(C13H15)(C7H7), crystal → Ti(C13H15)(C7H7), gas", "static_energy_kJ_per_mol": {"rev-vdW-DF2": 129.0, "r²SCAN-D4": 115.5, "r²SCAN+rVV10": 135.0, "PBE0-D4": 110.8, "range": "24.2 kJ/mol, 20% of their mean size"}, "enthalpy_at_298_K_kJ_per_mol_guessed_as_2RT_less": {"rev-vdW-DF2": 124.0, "r²SCAN-D4": 110.5, "r²SCAN+rVV10": 130.0, "PBE0-D4": 105.9, "range": "24.1 kJ/mol, 20% of their mean size"}}], "parts_of_the_first_static_energy_kJ_per_mol": {"parting_the_rigid_molecules_in_rev-vdW-DF2": 132.0, "their_relaxing_in_the_gas_in_rev-vdW-DF2": -3.0, "the_D4_term_of_r²SCAN-D4": 73.4, "the_D4_term_of_PBE0-D4": 119.1}, "in_rev-vdW-DF2": {"mean_bonds_Å": {"relaxed_crystal": {"Ti–C": 2.27}, "gas": {"Ti–C": 2.271}}, "crystal": {"density_g_per_cm3": 1.354, "short_contacts_between_molecules_Å": {"C···H": 2.63, "H···H": 2.18, "C···C": 3.43}, "space_group": "P2_1/c", "hall_symbol": "-P 2ybc", "cell_Å_and_degrees": [12.122, 11.077, 11.537, 90.0, 100.75, 90.0], "fractional_sites": "Ti 0.7201 0.4297 0.3424; C 0.9277 0.4427 0.1020; C 0.9796 0.5330 0.1819; C 0.8140 0.4219 0.0865; C 0.9190 0.6017 0.2474; C 0.7359 0.8576 0.2996; C 0.8260 0.7352 0.4748; C 0.6187 0.7557 0.4284; C 0.7242 0.7433 0.3733; C 0.6447 0.3701 0.4941; C 0.7546 0.4163 0.5382; C 0.6095 0.2899 0.3971; C 0.8564 0.3950 0.4957; C 0.6758 0.2367 0.3203; C 0.8731 0.3222 0.3984; C 0.7928 0.2514 0.3206; C 0.6311 0.4887 0.1556; C 0.6109 0.5786 0.2369; C 0.7487 0.4909 0.1527; C 0.8010 0.5818 0.2363; C 0.7141 0.6350 0.2908; H 0.9785 0.3913 0.0505; H 0.0694 0.5499 0.1887; H 0.7732 0.3545 0.0239; H 0.9614 0.6726 0.3048; H 0.8117 0.8524 0.2597; H 0.7424 0.9390 0.3559; H 0.6623 0.8678 0.2277; H 0.9058 0.7263 0.4435; H 0.8182 0.6574 0.5321; H 0.8310 0.8176 0.5287; H 0.5426 0.7704 0.3611; H 0.6280 0.8332 0.4893; H 0.6063 0.6739 0.4791; H 0.5771 0.4099 0.5325; H 0.7591 0.4858 0.6062; H 0.5188 0.2765 0.3722; H 0.9274 0.4515 0.5352; H 0.6294 0.1901 0.2428; H 0.9546 0.3321 0.3717; H 0.8210 0.2163 0.2425; H 0.5688 0.4301 0.1032; H 0.5291 0.5969 0.2591"}, "gas": {"Ti(C13H15)(C7H7)": {"search": "The learned potential OrbMol-v2 relaxed 24 shaken starts, with any groups turned, and no other isomer tried. DFT relaxed the shape that it has in the crystal's start, and the potential's lowest. They ended within 0.3 kJ/mol. One ring was then turned halfway to its next atom and it was relaxed again, which gained under 0.3 kJ/mol, if anything.", "ligand_atoms_at_bonding_distance": "Ti has 12 C", "dipole_D": 1.84, "structure_Å": "Ti -0.280 0.288 0.879; C -2.169 1.202 -2.670; C -1.756 -0.129 -2.964; C -1.454 1.986 -1.796; C -0.636 -0.681 -2.383; C 3.460 -1.254 0.117; C 2.882 -1.322 -2.317; C 1.589 -2.698 -0.656; C 2.300 -1.351 -0.886; C -0.477 1.186 2.888; C 0.221 -0.054 3.005; C -1.657 1.476 2.138; C -0.094 -1.309 2.403; C -2.419 0.603 1.308; C -1.177 -1.637 1.531; C -2.202 -0.783 1.034; C 0.676 2.036 -0.297; C 1.689 1.066 -0.070; C -0.278 1.460 -1.196; C 0.145 0.097 -1.478; C 1.369 -0.153 -0.746; H -3.063 1.601 -3.155; H -2.339 -0.721 -3.672; H -1.763 3.011 -1.576; H -0.338 -1.697 -2.643; H 4.081 -0.363 -0.065; H 4.110 -2.138 0.020; H 3.090 -1.214 1.154; H 3.408 -0.372 -2.502; H 2.090 -1.421 -3.075; H 3.597 -2.148 -2.456; H 1.243 -2.783 0.383; H 2.291 -3.525 -0.854; H 0.719 -2.833 -1.313; H 0.031 2.051 3.318; H 1.179 -0.008 3.525; H -1.925 2.532 2.077; H 0.658 -2.090 2.536; H -3.180 1.086 0.692; H -1.131 -2.628 1.076; H -2.821 -1.204 0.239; H 0.645 3.042 0.115; H 2.554 1.215 0.573"}}}, "run_times": ["r²SCAN single point on a molecule, to choose its spin, in VASP, 4 runs (43 atoms): 80 to 206 s each on 16 vCPUs (AMD EPYC, Intel Xeon).", "rev-vdW-DF2 relaxation of a molecule in VASP, 4 runs (43 atoms): 685 to 2,977 s each on 16 vCPUs (AMD EPYC).", "rev-vdW-DF2 relaxation of a crystal and its cell in VASP (172 atoms): 1,553 s on 16 vCPUs (AMD EPYC).", "single points on a crystal, up to r²SCAN+rVV10, in VASP (172 atoms): 1,098 s on 16 vCPUs (AMD EPYC).", "single points on a crystal, up to PBE0, in VASP (172 atoms): 6,525 s on 32 vCPUs (AMD EPYC).", "rev-vdW-DF2 single point on a molecule in its crystal's shape, in VASP (43 atoms): 123 s on 16 vCPUs (AMD EPYC).", "a search of a molecule's shapes, with the learned potential OrbMol-v2 (43 atoms): 223 s on 8 vCPUs (AMD EPYC).", "single points on a molecule, up to r²SCAN+rVV10, in VASP (43 atoms): 418 s on 16 vCPUs (AMD EPYC).", "single points on a molecule, up to PBE0, in VASP (43 atoms): 534 s on 16 vCPUs (AMD EPYC)."]}